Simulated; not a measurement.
{"formula": "MgOsF6", "space_group": "R-3", "property": "refractive index and optical absorption", "method": {"name": "r²SCAN by independent particles, moved to HSE06's gap, without excitons, local fields, phonons or spin–orbit coupling", "program": "dft", "known_error": "We have no test on magnets, and in our tests on 54 other crystals with direct gaps over 1.2 eV, it missed the refractive index measured below the gap by 3% on average."}, "notes": ["Spin–orbit coupling, which is left out, may change the gap and this spectrum.", "The onsets share the error of HSE06's gap. In our one test on a magnet of a 4d or 5d metal HSE06's gap was about 2 eV wider than the measured one, and in 44 magnetic insulators of 3d metals it missed by 0.7 eV on average.", "Coordinates of k are in the reciprocal axes of the conventional cell.", "The remaining notes are on the crystal's structure and ground state.", "The magnetic orders were compared without spin–orbit coupling, which is strong on Os, and can change which is lowest.", "r²SCAN can choose the wrong magnetic order, or give one to a crystal that really has none."], "caution": "Some of these results are doubtful; see the notes after them.", "structure": {"cell": {"a": 5.058, "c": 13.794}, "sites": [["Mg", "3a", 0, 0, 0], ["Os", "3b", 0, 0, 0.5], ["F", "18f", 0.0051, 0.3766, 0.2499]], "relaxed_in": "r²SCAN", "starting_structure": "a calculated one, made by putting other elements into a structure from the Materials Project or the Crystallography Open Database and relaxing it with the learned potential PET-OMat"}, "values": {"refractive_index_at_long_wavelengths": 1.57, "electronic_permittivity": 2.46, "refractive_index_at_589_nm": 1.61, "refractive_index_at_589_nm_by_polarisation": {"across c": 1.6, "along c": 1.62}, "birefringence_at_long_wavelengths": 0.016, "birefringence_at_589_nm": 0.038, "abbe_number": null, "onset_of_direct_absorption_at_1_per_μm_eV": 2.33, "onset_above_band_gap_eV": 0.12, "onset_of_direct_absorption_at_10_per_μm_eV": 6.75, "direct_absorption_at_589_nm_per_μm": 0, "efficiency_of_an_ideal_solar_cell_0.5_μm_thick_by_direct_absorption_percent": 4.8}, "ground_state": {"method": "r²SCAN", "program": "dft", "energy_above_hull_meV_per_atom": 0, "magnetic_order": "ferromagnetic", "kind_of_order_is_decided_in_this_method": false}, "notes_on_the_results": {"notes": ["Every transition is moved up by 1.58 eV, which makes the least direct gap 2.28 eV, as in HSE06. The band gap in HSE06 is 2.21 eV, and without phonons nothing is absorbed between the two.", "The transition across r²SCAN's least direct gap, at the zone-boundary point k = (0.5, 0, 0.5), is forbidden or nearly so: its Kane energy 2|p|²/m is under 0.01 eV. No transition at that point up to 3.0 eV higher has a mean Kane energy of 1 eV.", "The polarisations' onsets lie close together: their spread, from where one reaches 1 per μm to where all do, is 0.04 eV.", "Up to 9 eV, the mean ε₂, smoothed by 0.1 eV, has peaks of 0.31 at 2.4 eV and 2.5 at 7.1 eV.", "The mean index doesn't rise from 656 nm to 486, where it is 1.59 and 1.49, so it has no Abbe number.", "Sunlight (AM1.5G) offers 10.4 mA/cm² above the band gap of 2.21 eV, of which a film 500 nm thick on a mirror, with no reflection at its front, absorbs 2.8 by direct transitions. With only the radiative loss of a perfect absorber with that gap, a film's efficiency would be 4.8%. That is as uncertain as the absorption near the edge.", "The shift exceeds the gap that it corrects, so the strength of the absorption near the edge is uncertain. Where that absorption is strong, the index is uncertain too, even at long wavelengths. In a magnet one shift for all transitions is crude, and those within an ion's own shell, which colour many such crystals, are missing. Its magnetic order, with its orbitals, has less symmetry than the given structure, and so adds to any difference between polarisations. Domains, or warmth, would average that part out. If p, d or f levels of Os form a band edge, spin–orbit coupling mixes them, which can brighten a weak or forbidden transition, though not one that parity forbids.", "The order of its spins splits polarisations that the given structure makes alike, so the spread of the onsets is unsure, and the birefringence may owe something to that order.", "The remaining notes are on the crystal's structure and ground state.", "The magnetic order is undecided, since the lowest states are too close to rank with confidence.", "A distortion to a lower symmetry strains the crystal by up to 1.2% and shifts atoms by up to 0.03 Å, which is averaged out in the structure that is given.", "Without a U, the gap in r²SCAN of a compound with moments on an open d shell can be several times too narrow.", "By the formula's charges, its Os has four 5d electrons, and in an octahedron spin–orbit coupling usually leaves such an ion with no moment (J = 0). So the real crystal may well have no moments on Os, and no order of them. In our tests K₂OsBr₆ and Ba₂YIrO₆ kept their moments even with the coupling, though both are really non-magnetic (Warzanowski et al., doi:10.1103/PhysRevB.108.125120, 2023; and Hammerath et al., arXiv:1707.06027, 2017)."]}, "run_times": {"this_property": ["HSE06 single point with band energies (8 atoms, 4×4×4 k-mesh, bands at 1 k-point, spin-polarised): 37 s on 16 vCPUs (Intel Xeon).", "r²SCAN single point with independent-particle optics (8 atoms, 448 k-points, 64 bands, k·p interpolation between the k-points, spin-polarised): 18 s on 16 vCPUs (AMD EPYC).", "r²SCAN single point with independent-particle optics (8 atoms, 448 k-points, 1 k-point for the optics, 16 empty bands, spin-polarised): 71 s on 16 vCPUs (Intel Xeon).", "Together these used 34 vCPU-minutes."]}}